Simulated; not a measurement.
{"formula": "Sc2SnS4", "space_group": "Cmcm", "property": "refractive index and optical absorption", "method": {"name": "r²SCAN by independent particles, moved to HSE06's gap, without excitons, local fields, phonons or spin–orbit coupling", "program": "dft", "known_error": "In our tests on 54 crystals with direct gaps over 1.2 eV, it missed the refractive index measured below the gap by 3% on average, while Abbe numbers were about a quarter too high, and absorption near the edge was often only half the measured."}, "notes": ["The onsets share the error of HSE06's gap. In our tests on 150 semiconductors to which it gave 1 to 4 eV, HSE06 missed the measured gap by 0.3 eV on average, and was up to about 1 eV too narrow in ionic ones."], "caution": "Some of these results are doubtful; see the notes after them.", "values": {"refractive_index_at_long_wavelengths": 2.91, "electronic_permittivity": 8.46, "refractive_index_at_589_nm": 3.26, "refractive_index_at_589_nm_by_polarisation": {"along a": 3.34, "along b": 3.26, "along c": 3.18}, "birefringence_at_long_wavelengths": 0.12, "birefringence_at_589_nm": 0.165, "abbe_number": null, "onset_of_direct_absorption_at_1_per_μm_eV": 1.91, "onset_above_band_gap_eV": 0.69, "onset_of_direct_absorption_at_10_per_μm_eV": 2.88, "direct_absorption_at_589_nm_per_μm": 4.2, "efficiency_of_an_ideal_solar_cell_0.5_μm_thick_by_direct_absorption_percent": 13.9}, "structure": {"cell": {"a": 3.758, "b": 12.43, "c": 12.878}, "sites": [["Sc", "8f", 0, 0.361, 0.0625], ["Sn", "4c", 0, 0.0921, 0.25], ["S", "4a", 0, 0, 0], ["S", "4c", 0, 0.4396, 0.25], ["S", "8f", 0, 0.2665, 0.6121]], "relaxed_in": "r²SCAN", "starting_structure": "a calculated one from the Alexandria database"}, "ground_state": {"method": "r²SCAN", "program": "dft", "energy_above_hull_meV_per_atom": 39, "magnetic_order": "none"}, "notes_on_the_results": {"notes": ["Every transition is moved up by 0.56 eV, which makes the least direct gap 1.82 eV, as in HSE06. The band gap in HSE06 is 1.22 eV, and without phonons nothing is absorbed between the two.", "The transition across r²SCAN's least direct gap, at Γ, is weak: its Kane energy 2|p|²/m is 0.10 eV, as a mean over polarisations (0.00 along a, 0.00 along b and 0.31 along c). The first transition at that point whose mean Kane energy is 1 eV or more lies 1.30 eV higher.", "Some polarisation reaches 1 per μm at 1.88 eV, and at 2.41 eV all of them do, a spread of 0.53 eV. By axis, it is first reached at 2.41 eV along a, 1.90 eV along b and 1.88 eV along c.", "Up to 9 eV, the mean ε₂, smoothed, has peaks of 1.1 at 2.1 eV and 14 at 4.6 eV.", "Light of 589 nm lies above the direct gap, so the index there is the real part of a complex one, which we haven't tested and which can change fast with the wavelength. The mean index rises by 0.1739 from 656 to 486 nm, for an Abbe number of 13.0, which doesn't count, since the crystal absorbs at or near those wavelengths.", "Sunlight (AM1.5G) offers 39.2 mA/cm² above the band gap of 1.22 eV, of which a film 500 nm thick on a mirror, with no reflection at its front, absorbs 16.7 by direct transitions. With only the radiative loss of a perfect absorber with that gap, a film's efficiency would be 13.9%. With so indirect a gap a real film also absorbs with a phonon's help, as silicon does, and could be far more efficient.", "The remaining notes are on the crystal's structure and ground state.", "At its size, the gap in r²SCAN is typically 20 to 40% too narrow, by our tests, and can be under half the real one."]}, "run_times": {"this_property": ["HSE06 single point with band energies (14 atoms, 96 k-points, bands at 2 k-points): 31 s on 32 vCPUs (AMD EPYC).", "r²SCAN single point with independent-particle optics, 2 runs (14 atoms, 180 k-points): 32 s (1 k-point for the optics, 41 empty bands) and 12 min (78 empty bands) on 4 vCPUs (AMD EPYC).", "Together these used 67 vCPU-minutes."]}}